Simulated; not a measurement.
{"formula": "Na5PS4Cl2", "space_group": "Amm2", "property": "electric field gradients and quadrupole couplings", "method": {"name": "r²SCAN", "program": "dft", "known_error": "In our tests on 74 crystals, 83 quadrupole couplings of various elements lay typically 10% from the measured ones, and within 25% four times in five, though small ones can be far off."}, "notes": ["The gradients are for atoms at rest. Vzz is the tensor's principal value of largest size. A coupling is the size of eQVzz/h, for the isotope's tabulated quadrupole moment Q (Stone, IAEA, INDC(NDS)-0833, 2021). A site's number counts its element's sites in the structure's order.", "The remaining notes are on the crystal's structure and ground state.", "The gap in r²SCAN is typically 20 to 30% too narrow, by our tests."], "caution": "Some of these results are doubtful; see the notes after them.", "values": {"sites": {"Na1": {"Vzz_1e21_V_per_m2": 0.49, "asymmetry": 0.73, "isotope": "23Na", "quadrupole_coupling_size_MHz": 1.22, "highest_NQR_line_MHz": 0.663}, "Na2": {"Vzz_1e21_V_per_m2": -0.87, "asymmetry": 0.65, "isotope": "23Na", "quadrupole_coupling_size_MHz": 2.19, "highest_NQR_line_MHz": 1.17}, "P": {"Vzz_1e21_V_per_m2": 0.47, "asymmetry": 0.44}, "S1": {"Vzz_1e21_V_per_m2": 19.8, "asymmetry": 0.06, "isotope": "33S", "quadrupole_coupling_size_MHz": 33.3, "highest_NQR_line_MHz": 16.7}, "S2": {"Vzz_1e21_V_per_m2": 20.0, "asymmetry": 0.06, "isotope": "33S", "quadrupole_coupling_size_MHz": 33.6, "highest_NQR_line_MHz": 16.8}, "Cl": {"Vzz_1e21_V_per_m2": -1.79, "asymmetry": 0.95, "Vzz_axis": "at 34° to its shortest bond (to Na)", "isotope": "35Cl", "quadrupole_coupling_size_MHz": 3.54, "highest_NQR_line_MHz": 2.02}}}, "structure": {"cell": {"a": 8.069, "b": 10.643, "c": 6.688}, "sites": [["Na", "2a", 0, 0, 0], ["Na", "8f", 0.2577, 0.1957, 0.4876], ["P", "2b", 0.5, 0, 0.9764], ["S", "4c", 0.2944, 0, 0.7952], ["S", "4e", 0.5, 0.1548, 0.1602], ["Cl", "4d", 0, 0.1997, 0.2314]], "relaxed_in": "r²SCAN", "starting_structure": "a calculated one, made by putting other elements into a structure from the Materials Project or the Crystallography Open Database and relaxing it with the learned potential PET-OMat"}, "ground_state": {"method": "r²SCAN", "program": "dft", "energy_above_hull_meV_per_atom": 40, "magnetic_order": "none"}, "notes_on_the_results": {"notes": ["By Löwdin's projections, Cl's p orbital along the axis of Vzz holds 1.93 electrons, and the two across it 1.93 each on average. These counts move charge from anions to cations, so they compare only between sites with like neighbours, and to about 0.03 electron. In our tests an imbalance of under 0.2 electron followed the gradient poorly.", "Where the asymmetry is near 1, Vzz's sign and axis say little."]}, "run_times": {"this_property": ["r²SCAN single point with electric field gradients (12 atoms, 144 k-points): 17 s on 4 vCPUs (Intel Xeon).", "r²SCAN single point (12 atoms, 144 k-points): 23 s on 4 vCPUs (Intel Xeon).", "Together these used 2.7 vCPU-minutes."]}}